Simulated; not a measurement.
{"formula": "Sc3Bi2Te", "space_group": "C2/m", "property": "optical response and colour of a metal", "method": {"name": "r²SCAN+rVV10", "program": "dft", "known_error": "In our tests on 21 metals, its reflectance near 633 nm missed the measured one by 4 percentage points in the median, but by 19 to 28 in copper, TiN and AuAl₂, and in an earlier test by 38 in VN."}, "notes": ["The spectrum is that of independent particles, without local fields or spin–orbit coupling. The free electrons' damping isn't calculated, but taken as 0.1 eV. The transitions between bands are smeared by 0.1 eV, and their lifetimes, which would smooth peaks and dips, are left out.", "A reflectance is a flat surface's at normal incidence, and the colour is that of its mirror reflection in daylight. They and ε are means over polarisations. The film is free-standing and has that mean ε, and the sunlight is AM1.5G. The sphere is far smaller than the wavelength, and a value for a range is a mean over photon energy.", "The lowest plasmon is taken as the first energy at which ε₁ rises through zero with an ε₂ under 2, or under 5 if that zero is sharp. The strongest peak of energy loss can lie far higher. Over 8 eV ε₁ often grazes zero, so the plasmon can be many eV wide, and another zero could have counted. Its energy hasn't been tested against measurement."], "values": {"unscreened_plasma_energy_of_free_electrons_eV": 3.53, "polarisation_of_plasmon_and_onset": "none, as they are those of the mean ε", "lowest_plasmon_eV": 15.83, "interband_onset_eV": null, "reflectance_percent": {"450 nm": 43, "550 nm": 40, "633 nm": 40, "650 nm": 40}, "permittivity_at_633_nm": {"ε1": 9.1, "ε2": 12}, "interband_ε2": {"0.5 eV": 4.4, "0.75 eV": 7.1, "1 eV": 8.5, "1.25 eV": 9.5, "1.5 eV": 10, "2 eV": 12, "3 eV": 13, "5 eV": 7.7}, "colour_CIELAB": {"L*": 70, "a*": 0, "b*": -2, "C*": 2}, "sunlight_absorbed_by_an_opaque_piece_percent": 58, "daylight_through_a_10_nm_film_percent": 33, "width_of_hyperbolic_range_eV": 0.0, "absorption_of_a_small_sphere_in_water_um2_per_um3": {"400 to 700 nm": 12, "700 to 1350 nm": 6.4}, "mean_interband_ε2_from_800_to_2500_nm": 8.2}, "structure": {"cell": {"a": 7.278, "b": 12.61, "c": 7.28, "beta": 109.48}, "sites": [["Sc", "4i", 0.2524, 0, 0.7517], ["Sc", "8j", 0.2502, 0.1658, 0.2478], ["Bi", "2a", 0, 0, 0], ["Bi", "2d", 0, 0.5, 0.5], ["Bi", "4g", 0, 0.3329, 0], ["Te", "4h", 0, 0.1666, 0.5]], "relaxed_in": "r²SCAN+rVV10", "starting_structure": "a calculated one from the Alexandria database"}, "ground_state": {"method": "r²SCAN+rVV10", "program": "dft", "energy_above_hull_meV_per_atom": 17, "magnetic_order": "none"}, "notes_on_the_results": {"notes": ["The mean ε₁ first rises through zero at 0.83 eV, but with an ε₂ of 10 that is too damped to count as a plasmon. The lowest zero that is sharp, or has little loss, is the plasmon at 15.83 eV.", "Up to 8 eV, the mean ε₂ of the transitions between bands has a local peak of 14 at 2.8 eV. It is already over 1 at 0.3 eV, the lowest energy that is looked at, so no onset is given. A clear window, in which it stays under 1 just above the plasmon, is looked for only where the plasmon lies under 5 eV.", "Between 0.5 and 5 eV, a small sphere of it in water absorbs with its most prominent peak at 0.78 eV, where its cross-section for each volume is 8.2 μm² per μm³ and ε is −2.0 + 9.9i. By 5 eV that cross-section has risen further, to 57. The sphere's plasmon needs ε₁ near −3.5 and a small ε₂.", "From 5.21 eV to 5.44 eV, ε₁ is negative for one polarisation and positive for another, and that is the widest of several such stretches. But to count as hyperbolic it has to be larger in size than ε₂ in both, and no such range is 0.05 eV wide. Within that stretch it comes nearest at 5.27 eV, where ε is −0.37 + 8.5i at 4° from a and 0.31 + 8.2i nearly perpendicular to the ab plane."]}, "run_times": {"this_property": ["r²SCAN+rVV10 single point with independent-particle optics (12 atoms, 192 k-points, 117 empty bands): 52 min on 16 vCPUs (AMD EPYC)."]}}